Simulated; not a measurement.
{"formula": "CaMg(AsO4)F", "space_group": "C2/c", "property": "band gap", "method": {"name": "HSE06, without phonons or spin–orbit coupling, but for the values that name the coupling", "program": "dft"}, "structure": {"cell": {"a": 6.698, "b": 8.944, "c": 7.066, "beta": 113.42}, "sites": [["Ca", "4e", 0, 0.3322, 0.25], ["Mg", "4a", 0, 0, 0], ["As", "4e", 0, 0.6787, 0.25], ["O", "8f", 0.1133, 0.2151, 0.6203], ["O", "8f", 0.179, 0.4379, 0.9231], ["F", "4e", 0, 0.0818, 0.25]], "relaxed_in": "r²SCAN", "starting_structure": "a measured one from the Crystallography Open Database"}, "values": {"band_gap_eV": 6.32, "gap_type": "direct", "valence_top_at": "Γ", "conduction_bottom_at": "Γ", "least_direct_gap_eV": 6.32, "band_gap_with_spin_orbit_eV": 6.32}, "ground_state": {"method": "r²SCAN", "program": "dft", "energy_above_hull_meV_per_atom": 0, "band_gap_eV": 5.11, "magnetic_order": "none"}, "notes_on_the_results": {"notes": ["Spin–orbit coupling doesn't change the gap in r²SCAN on this structure, and so is taken not to change HSE06's."], "on_the_method": {"known_error": "In our tests on 19 crystals other than halides to which it gave over 6 eV, HSE06 missed the measured gap, mostly an edge of absorption, by 0.65 eV on average, and was usually too narrow."}}, "run_times": {"this_property": ["HSE06 single point (16 atoms, 30 k-points): 20 s on 16 vCPUs (AMD EPYC).", "r²SCAN+SOC single point with band energies (16 atoms, 48 k-points, with a search for the band edges): 89 s on 16 vCPUs (AMD EPYC).", "Together these used 29 vCPU-minutes.", "Of these, the runs added for a study of the band edges with spin–orbit coupling used 24 vCPU-minutes."]}}